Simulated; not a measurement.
{"formula": "La3Pd3Ge8", "space_group": "C2/m", "property": "relaxed structure and formation energy", "method": {"name": "r²SCAN", "program": "dft", "known_error": "On alloys and other crystals with few anions or none in our tests, it missed measured formation enthalpies by 0.05 eV per atom and volumes by 1.5% on average. Its competing phases and elements may have used any of our builds. Put on one zero, their energies agreed within 0.13 meV per atom in nine of ten, but about one magnetic run in fifty ended in another state."}, "notes": ["A learned potential took the relaxation's first steps, and DFT finished it. No distortion of lower symmetry was looked for, except any that an order of spins or orbitals brings, so the crystal may be unstable against one.", "The hull is built from a list of measured and predicted phases of these elements, in the same method. Most of those were relaxed by a learned potential and then loosely by DFT, which in a few left the potential's cell as it was.", "In our tests the cohesive energies of 22 transition metals missed by 0.4 eV per atom on average, and a compound carries its elements' errors in proportion.", "The states at the Fermi level are averaged over about 0.1 eV.", "A label such as La1 counts that element's sites, in the structure's order.", "The formation energy is relative to double hcp La, fcc Pd (ferromagnetic in r²SCAN, unlike the real metal; the moments lower that metal by about 10 meV per Pd atom) and diamond Ge.", "Our list of phases has no other structure of this formula, so none was compared."], "structure": {"cell": {"a": 16.906, "b": 4.305, "c": 8.858, "beta": 114.15}, "sites": [["La", "2a", 0, 0, 0], ["La", "4i", 0.284, 0, 0.3153], ["Pd", "2c", 0, 0, 0.5], ["Pd", "4i", 0.3579, 0, 0.0083], ["Ge", "4i", 0.119, 0, 0.4077], ["Ge", "4i", 0.1873, 0, 0.9072], ["Ge", "4i", 0.3723, 0, 0.741], ["Ge", "4i", 0.4801, 0, 0.3023]], "relaxed_in": "r²SCAN", "before_relaxation": {"source": "a calculated one from the Alexandria database", "space_group": "C2/m", "cell": {"a": 16.91, "b": 4.329, "c": 8.958, "beta": 115.13}, "sites": [["La", "2a", 0, 0, 0], ["La", "4i", 0.2837, 0, 0.3125], ["Pd", "2c", 0, 0, 0.5], ["Pd", "4i", 0.3551, 0, 0.0027], ["Ge", "4i", 0.1223, 0, 0.414], ["Ge", "4i", 0.1823, 0, 0.9005], ["Ge", "4i", 0.3725, 0, 0.7405], ["Ge", "4i", 0.4783, 0, 0.3004]]}}, "values": {"formation_energy_eV_per_atom": -0.649, "energy_above_hull_meV_per_atom": 109, "cohesive_energy_eV_per_atom": 4.59, "band_gap_eV": 0.0, "states_at_fermi_level_per_eV_per_atom": 0.36, "unenhanced_sommerfeld_coefficient_mJ_per_K2_per_mol_of_atoms": 0.84, "density_g_per_cm3": 7.44, "volume_Å3_per_atom": 21.01, "magnetic_order": "none", "dimensions_of_bonding": 3, "is_polar": false, "nearest_neighbours_Å": {"Pd–Ge": 2.46, "La–Ge": 3.09}, "neighbours": {"La1": "12 Ge at 3.24 to 3.58 Å and 4 Pd at 3.25 Å", "La2": "10 Ge at 3.09 to 3.44 Å and 1 Pd at 3.43 Å [1 more Ge at 4.04 Å]", "Pd1": "6 Ge (2 at 2.46 and 4 at 2.71 Å)", "Pd2": "5 Ge at 2.48 to 2.65 Å and 3 La (2 at 3.25 and 1 at 3.43 Å)", "Ge1": "1 Pd at 2.46 Å, 4 Ge (2 at 2.56 and 2 at 3.04 Å) and 4 La (2 at 3.17, 1 at 3.21 and 1 at 3.34 Å)", "Ge2": "3 Pd (2 at 2.50 and 1 at 2.65 Å), 4 Ge (2 at 3.00 and 2 at 3.43 Å) and 4 La (2 at 3.09, 1 at 3.30 and 1 at 3.58 Å)", "Ge3": "1 Pd at 2.48 Å, 3 Ge (2 at 2.56 and 1 at 2.68 Å) and 5 La (2 at 3.24, 2 at 3.28 and 1 at 3.44 Å)", "Ge4": "3 Pd (1 at 2.58 and 2 at 2.71 Å), 3 Ge (1 at 2.68 and 2 at 3.04 Å) and 3 La (1 at 3.36 and 2 at 3.56 Å) [3 more Ge at 3.29 to 3.43 Å]"}, "lowest_mixture_of_other_formulas": [{"formula": "LaPdGe2", "space_group": "Cmcm", "share_of_atoms": 0.857, "formation_energy_eV_per_atom": -0.885, "structure_is_by_analogy": true}, {"formula": "Ge", "share_of_atoms": 0.143}], "energy_above_that_mixture_meV_per_atom": 109}, "notes_on_the_results": {"notes": ["No lower state came from starting with parallel or opposed spins."]}, "run_times": {"relaxation_and_ground_state": ["The learned potential PET-MAD, first guess at the structure, which DFT may not use (14 atoms): 7 s on 4 vCPUs (AMD EPYC).", "r²SCAN single point, 3 runs (14 atoms): from 39 s (120 k-points, light settings) to 42 s (36 k-points, spin-polarised) on 4 vCPUs (Intel Xeon), summing to 2.0 min.", "r²SCAN single point, 10 runs: from 7 s (14 atoms, 144 k-points, light settings) to 50 s (28 atoms, 72 k-points, spin-polarised, light settings) on 16 vCPUs (Intel Xeon), summing to 3.8 min.", "r²SCAN relaxation (14 atoms, 144 k-points, 6 steps): 26 s on 16 vCPUs (Intel Xeon).", "r²SCAN single point with band energies (14 atoms, 200 k-points, bands at 239 k-points): 28 s on 16 vCPUs (Intel Xeon).", "Together these used 84 vCPU-minutes."]}}